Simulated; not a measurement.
{"formula": "BiIrS", "space_group": "P2_13", "property": "doping limits", "method": {"name": "r²SCAN supercells of the charged native defects, at one k-point, corrected for their size, and set against HSE06's band edges", "program": "VASP 6.6.1, with our DFT code for the band edges and the permittivity, and pydefect 0.10.1 for the correction", "known_error": "Where two crystals' limits differed by 0.75 eV or more, the one with the lower value had reached the higher measured carrier density in 26 of 26 p-type pairs, mostly against three oxides, and 36 of 47 n-type ones, and in wide gaps the limits can be too hopeful by 0.7 eV or more."}, "notes": ["A limit is the Fermi level at which the first of these native defects costs nothing, and says nothing of whether a dopant dissolves or is shallow.", "The remaining notes are on the crystal's structure and ground state.", "Without spin–orbit coupling, the gap in r²SCAN of a compound of Pb, Bi or Po can be far wider than the real one, as it is in PbTe and Bi₂Te₃.", "With spin–orbit coupling a gap in r²SCAN is usually too narrow, so it needn't be nearer the real one than the gap without."], "caution": "Some of these results are doubtful; see the notes after them.", "structure": {"cell": {"a": 6.185}, "sites": [["Bi", "4a", 0.3711, 0.3711, 0.3711], ["Ir", "4a", 0.0217, 0.0217, 0.0217], ["S", "4a", 0.6175, 0.6175, 0.6175]], "relaxed_in": "r²SCAN", "starting_structure": "a calculated one from the Materials Project"}, "values": {"host_band_gap_eV": 1.4, "p_type_limit_above_valence_band_eV": -0.64, "n_type_limit_below_conduction_band_eV": -0.11, "growth_for_these_limits": "the best for each doping"}, "ground_state": {"method": "r²SCAN", "program": "our DFT code", "energy_above_hull_meV_per_atom": 0, "magnetic_order": "none"}, "notes_on_the_results": {"notes": ["The limits are from vacancies of Bi, Ir and S; interstitial Bi, Ir and S; the antisites Bi on Ir, Bi on S, Ir on Bi, Ir on S, S on Bi and S on Ir. Net charges are in brackets, with any spin. The elements' usual charges are no guide here, so each is taken with its electrons paired at growing charges of both signs, up to one that is too great for it, and beyond 4 only as far as its ions' full charges lead. Unpaired electrons are tried where one of those states has a level for them. A listed state needn't be the defect's stable one anywhere in the gap, and at a high charge may include carriers that the host traps beside it. A defect that rebuilds its bonds in a way that wasn't calculated may cost less, which would make a limit too hopeful. The supercell has 48 atoms, and its images lie 10.7 Å apart. There, at one mean-value k-point, away from Γ, VASP relaxed 175 defect structures with PBEsol, and then, with r²SCAN, each defect's best at each charge that it held. A relaxation stops, often at its first step in the second functional, once it is predicted to gain under 4 meV more in the first or 8 meV in the second, and that gain is counted. One that runs out of steps may have up to 50 meV left. The size correction (after Kumagai and Oba) uses a static permittivity of 26.", "Aligned by the mean electrostatic potential, HSE06's valence-band top lies 0.31 eV below r²SCAN's, and its conduction-band bottom 0.14 eV above r²SCAN's, whose gap is 0.94 eV with the supercell's settings. These values leave out spin–orbit coupling, which narrows the ground state's gap by 0.18 eV. The chemical potentials are bounded by the crystal's competing phases, calculated in our DFT code with r²SCAN at 0 K. Any lower form of its own formula is ignored.", "p-type limit: −0.64 eV, counted from the valence-band top into the gap, and so inside the band. Only with the Fermi level there would S on Ir (4+, spin 1/2) cost nothing. This is in the growth that favours p-type doping most, with chemical potentials, counted from the elements at 0 K, of −0.09 eV for Bi, 0.00 eV for Ir and −0.95 eV for S, in equilibrium with elemental Ir and solid IrBi₂ from the Materials Project.", "In that growth, with the Fermi level at the valence-band top, the formation energies, in the order in which the donors would pin it, are 2.57 eV for S on Ir (4+, spin 1/2), 0.66 eV for S on Bi (+), 3.30 eV for Bi on Ir (5+, spin 1/2), 2.91 eV for Bi on Ir (4+), 3.77 eV for interstitial Bi (5+), 2.33 eV for S on Ir (3+), 3.53 eV for Ir on Bi (4+), 2.70 eV for Bi on Ir (3+, spin 1/2), 2.74 eV for the Ir vacancy (3+), 2.90 eV for interstitial Ir (3+), 2.95 eV for Ir on S (3+), 3.95 eV for interstitial Bi (4+, spin 1/2), 2.07 eV for Ir on S (2+, spin 1/2), 3.16 eV for the Bi vacancy (3+), 2.19 eV for S on Ir (2+, spin 1/2), 2.40 eV for Ir on Bi (2+, spin 1), 2.62 eV for Bi on Ir (2+), 5.36 eV for interstitial S (4+), 2.75 eV for the Bi vacancy (2+, spin 1/2), 3.13 eV for the Ir vacancy (2+, spin 1/2), 4.89 eV for interstitial Bi (3+), 5.15 eV for interstitial S (3+, spin 1/2), 3.53 eV for interstitial S (2+), 3.66 eV for interstitial Ir (2+, spin 1/2), 1.84 eV for Ir on S (+, spin 1), 2.05 eV for Bi on S (+), 2.15 eV for S on Ir (+), 2.19 eV for Ir on Bi (+, spin 1/2), 2.73 eV for Bi on Ir (+, spin 1/2), 2.90 eV for the Ir vacancy (+, spin 1), 3.11 eV for the Bi vacancy (+), 3.85 eV for interstitial Ir (+), 4.50 eV for interstitial S (+, spin 1/2) and 4.93 eV for interstitial Bi (+). Where a defect costs more at a greater charge, by these energies it never takes that charge with the Fermi level in the gap. S on Ir (4+, spin 1/2) has 3 Bi at 2.63 to 2.70 Å and 3 S at 2.95 to 2.99 Å, where Ir had 3 S at 2.46 Å and 3 Bi at 2.69 Å, and lies 0.4 Å off the site.", "n-type limit: −0.11 eV, counted from the conduction-band bottom into the gap, and so inside the band. Only with the Fermi level there would the Ir vacancy (3−) cost nothing. By HSE06's edges that is too near the edge to tell whether n-type doping is hindered. This is in the same growth.", "In that growth, with the Fermi level at the conduction-band bottom, the formation energies, in the order in which the acceptors would pin it, are 0.33 eV for the Ir vacancy (3−), 1.13 eV for the Ir vacancy (2−, spin 1/2), 1.72 eV for Ir on S (2−, spin 1/2), 0.87 eV for Bi on S (−), 4.44 eV for the Bi vacancy (5−), 3.78 eV for the Bi vacancy (4−, spin 1/2), 2.03 eV for the S vacancy (2−), 3.38 eV for the Bi vacancy (3−, spin 1), 1.31 eV for S on Bi (−), 2.82 eV for Ir on Bi (2−, spin 1), 2.84 eV for the Bi vacancy (2−, spin 1/2), 1.43 eV for Ir on S (−), 1.75 eV for the Ir vacancy (−, spin 1), 3.75 eV for S on Ir (2−, spin 1/2), 2.07 eV for the S vacancy (−, spin 1/2), 2.56 eV for Ir on Bi (−, spin 1/2), 3.26 eV for the Bi vacancy (−, spin 1), 3.86 eV for interstitial Ir (−), 3.89 eV for S on Ir (−) and 5.72 eV for interstitial Bi (−). Where a defect costs more at a greater charge, by these energies it never takes that charge with the Fermi level in the gap. Around the Ir vacancy (3−), its 3 nearest S (at first 2.46 Å away) move about 0.1 Å outwards, and its 3 nearest Bi (at first 2.69 Å away) move about 0.15 Å inwards.", "The S vacancy (2+), the S vacancy (+), interstitial Bi (2+), Bi on S (3+), Bi on S (2+), Ir on Bi (3+), Ir on S (5+), Ir on S (4+), S on Bi (3+) and S on Bi (2+) are left out, since each doesn't hold that charge here, and takes electrons from the valence band or from distant atoms. The S vacancy (4−), the S vacancy (3−), interstitial Bi (3−), interstitial Bi (2−), interstitial Ir (3−), interstitial Ir (2−), interstitial S (2−), interstitial S (−), Bi on Ir (2−), Bi on Ir (−), Bi on S (3−), Bi on S (2−), Ir on Bi (4−), Ir on Bi (3−), Ir on S (3−), S on Bi (3−), S on Bi (2−) and S on Ir (3−) are left out, since each doesn't hold that charge here, and gives electrons to the conduction band or to distant atoms. Whether a defect holds a charge was tested only in PBEsol or r²SCAN, so a state that is left out might be held with the Fermi level between r²SCAN's band edge and HSE06's. Both limits lie beyond r²SCAN's own band edges, so such a state could pin the Fermi level sooner. A hole or an electron in a wide orbital that is made of a band's own states is taken to move with that band's edge from r²SCAN to HSE06. The formation energies above include that change, which is 0.63 eV for the Bi vacancy (3+), 0.94 eV for the Ir vacancy (+, spin 1), 1.26 eV for the Ir vacancy (3+), 1.57 eV for the Ir vacancy (2+, spin 1/2), 0.31 eV for interstitial Ir (2+, spin 1/2), 0.63 eV for interstitial S (4+), 0.31 eV for interstitial S (+, spin 1/2), 0.31 eV for interstitial S (3+, spin 1/2), 0.63 eV for Bi on Ir (2+), 1.26 eV for Bi on Ir (4+), 0.94 eV for Bi on Ir (3+, spin 1/2), 0.31 eV for Bi on Ir (+, spin 1/2), 1.57 eV for Bi on Ir (5+, spin 1/2), 0.63 eV for Bi on S (+), 0.31 eV for Ir on Bi (2+, spin 1), 1.26 eV for Ir on Bi (4+), 1.26 eV for Ir on S (3+), 0.31 eV for Ir on S (2+, spin 1/2), 0.63 eV for S on Ir (3+), 0.31 eV for S on Ir (2+, spin 1/2), 0.94 eV for S on Ir (4+, spin 1/2), 0.43 eV for the Bi vacancy (3−, spin 1), 0.87 eV for the Bi vacancy (5−), 0.58 eV for the Bi vacancy (4−, spin 1/2), 0.31 eV for the Ir vacancy (−, spin 1), 0.31 eV for the Ir vacancy (2−, spin 1/2), 0.29 eV for the S vacancy (2−), 0.14 eV for the S vacancy (−, spin 1/2), 0.29 eV for Ir on Bi (2−, spin 1), 0.14 eV for Ir on Bi (−, spin 1/2), 0.14 eV for Ir on S (2−, spin 1/2) and 0.14 eV for S on Ir (2−, spin 1/2)."]}, "run_times": {"this_property": ["Our DFT code, r²SCAN single point (12 atoms, 54 k-points): 10 s on 4 vCPUs (AMD EPYC).", "Our DFT code, HSE06 single point with band energies (12 atoms, 54 k-points, bands at 4 k-points): 89 s on 16 vCPUs (AMD EPYC).", "Our DFT code, r²SCAN single point with band energies (12 atoms, 5×5×5 k-mesh, bands at 4 k-points): 10 s on 4 vCPUs (AMD EPYC).", "Our DFT code, r²SCAN DFPT Γ-point phonons, permittivity and Born charges with their ground state (12 atoms, 5×5×5 k-mesh, further k-points of its own for the field's response): 46 s on 16 vCPUs (AMD EPYC).", "pydefect, finite-size charge corrections, 247 runs: 2 to 3 s each on 4 vCPUs, summing to 8.6 min.", "Its runs, timed or not, include those on the perfect crystal, and any on an element, but not those behind its hull of competing phases."]}}